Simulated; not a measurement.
{"formula": "Ba2MgBi2", "space_group": "Cmc2_1", "property": "point defect", "of": {"defect": "Al on Mg's site"}, "method": {"name": "r²SCAN+rVV10 supercell at one k-point, searched from several starting structures in PBEsol, corrected for its size, and set against HSE06's band edges", "program": "VASP 6.6.1, with our DFT code for the band edges and the permittivity, and pydefect 0.10.1 for the correction"}, "notes": ["Charges from +1 to −1 were calculated, in a supercell of 50 atoms whose images lie 12.9 Å apart. There, at one mean-value k-point, away from Γ, VASP relaxed eleven defect structures with PBEsol, and then, with r²SCAN+rVV10, the best at each charge that the defect held. A relaxation stops, often at its first step in the second functional, once it is predicted to gain under 4 meV more in the first or 8 meV in the second, and that gain is counted. One that runs out of steps may have up to 50 meV left. The size correction (after Kumagai and Oba) uses a static permittivity of 16.1 to 16.4 by axis.", "Only the nearest neighbours are listed, so longer bonds may be left out.", "The remaining notes are on the crystal's structure and ground state.", "The ground state's two gaps alone don't show whether spin–orbit coupling has inverted the bands.", "Without spin–orbit coupling, the gap in r²SCAN+rVV10 of a compound of Pb, Bi or Po can be far wider than the real one, as it is in PbTe and Bi₂Te₃.", "With spin–orbit coupling a gap in r²SCAN+rVV10 is usually too narrow, unless the bands are inverted, so it needn't be nearer the real one than the gap without."], "caution": "Some of these results are doubtful; see the notes after them.", "values": {"host_band_gap_eV": 0.95, "stable_charges": [1, 0], "transition_levels": [{"charges": "+1/0", "above_valence_band_eV": 0.94, "below_conduction_band_eV": 0.01, "kind": "shallow donor"}], "formation_energy_with_fermi_level_at_valence_band_top_eV": {"+1": -0.1, "0": 0.84}, "formation_energy_with_fermi_level_in_mid_gap_eV": 0.37, "growth_for_these_energies": {"favours_the_defect": "most", "chemical_potentials_from_elements_at_0_K_eV": {"Al": 0.0, "Mg": -0.52}, "in_equilibrium_with": ["elemental Al", "solid Ba₃AlBi₃ (structure by analogy)"]}}, "structure": {"cell": {"a": 4.996, "b": 18.659, "c": 8.538}, "sites": [["Ba", "4a", 0, 0.0325, 0], ["Ba", "4a", 0, 0.205, 0.3254], ["Mg", "4a", 0, 0.4076, 0.148], ["Bi", "4a", 0, 0.1686, 0.7278], ["Bi", "4a", 0, 0.4372, 0.7929]], "relaxed_in": "r²SCAN+rVV10", "starting_structure": "a calculated one from the Open Quantum Materials Database"}, "ground_state": {"method": "r²SCAN+rVV10", "program": "our DFT code", "energy_above_hull_meV_per_atom": 0, "magnetic_order": "none"}, "notes_on_the_results": {"notes": ["Aligned by the mean electrostatic potential, HSE06's valence-band top lies 0.16 eV below r²SCAN+rVV10's, and its conduction-band bottom level with r²SCAN+rVV10's, whose gap is 0.79 eV with the supercell's settings. These values leave out spin–orbit coupling, which narrows the ground state's gap by 0.42 eV. Unless it is said below, a deep level stays put while those edges move, so its depth changes by that edge's shift.", "The level (+1/0) is shallow: no deeper state of its electron was found by a search that began in PBEsol, and a hydrogen-like model with a calculated band mass of 0.16 free-electron masses binds it by under 0.01 eV.", "At a charge of +1, it has 4 Bi at 2.85 to 3.01 Å, where Mg had 4 Bi at 2.95 to 3.15 Å.", "With the Fermi level at the valence-band top, the formation energy is 2.16 eV at a charge of −1. By these runs that charge is never stable, and in a larger cell the defect may not keep it.", "With the Fermi level less than 0.10 eV above the valence-band top its energy is below zero, so it would form until it had pushed the Fermi level back.", "Another form of this crystal is 3 meV per atom lower, so this one may be unstable to a distortion that this supercell can't hold."], "on_the_method": {"known_error": "Twenty donors' levels were 0.15 eV from measured ones on average, but the seven deeper than 0.1 eV were 0.4 off and the worst 1.4; formation energies were 0.5 eV off for Schottky and Frenkel pairs, nearly all in halides, and a like calculation of neutral oxygen vacancies was 0.8 eV off."}}, "run_times": {"this_property": ["Our DFT code, r²SCAN single point, 2 runs (10 atoms): 17 s (24 k-points) and 34 s (144 k-points) on 4 vCPUs (AMD EPYC).", "Our DFT code, r²SCAN single point with band energies (10 atoms, 60 k-points, bands at 102 k-points): 25 s on 16 vCPUs (AMD EPYC).", "Our DFT code, r²SCAN single point with band energies (10 atoms, 60 k-points, bands at 11 k-points): 23 s on 4 vCPUs (AMD EPYC).", "Our DFT code, HSE06 single point with band energies (10 atoms, 48 k-points, bands at 2 k-points): 2.0 min on 32 vCPUs (AMD EPYC).", "Our DFT code, r²SCAN single point with band energies (10 atoms, 48 k-points, bands at 4 k-points): 14 s on 4 vCPUs (Intel Xeon).", "Our DFT code, r²SCAN DFPT Γ-point phonons, permittivity and Born charges with their ground state (10 atoms, 60 k-points, 540-point k-mesh for the density and further k-points of its own for the field's response): 3.2 min on 16 vCPUs (AMD EPYC).", "pydefect, finite-size charge corrections, 10 runs: 2 to 4 s each on 4 vCPUs (AMD EPYC), summing to 31 s.", "Its runs, timed or not, include those on the perfect crystal, and any on an element, but not those behind its hull of competing phases."]}}